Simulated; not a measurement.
{"formula": "Na2HAsO4", "space_group": "P2_1", "property": "electric field gradients and quadrupole couplings", "method": {"name": "r²SCAN", "program": "dft", "known_error": "In our tests on 74 crystals, 83 quadrupole couplings of various elements lay typically 10% from the measured ones, and within 25% four times in five, though small ones can be far off."}, "notes": ["The gradients are for atoms at rest. Vzz is the tensor's principal value of largest size. A coupling is the size of eQVzz/h, for the isotope's tabulated quadrupole moment Q (Stone, IAEA, INDC(NDS)-0833, 2021). A site's number counts its element's sites in the structure's order.", "Our tests had no ²H. Where water or a CH₃, NH₃ or NH₄ group turns, a measured coupling is an average, and can be far smaller.", "The remaining notes are on the crystal's structure and ground state.", "The gap in r²SCAN is typically 20 to 30% too narrow, by our tests."], "caution": "Some of these results are doubtful; see the notes after them.", "structure": {"cell": {"a": 5.565, "b": 6.975, "c": 5.636, "beta": 115.21}, "sites": [["Na", "2a", 0.0028, 0, 0.4918], ["Na", "2a", 0.384, 0.2512, 0.2894], ["H", "2a", 0.0382, 0.5191, 0.0374], ["As", "2a", 0.3437, 0.7633, 0.1156], ["O", "2a", 0.2048, 0.9517, 0.1987], ["O", "2a", 0.2072, 0.5588, 0.1987], ["O", "2a", 0.2487, 0.7534, 0.792], ["O", "2a", 0.3324, 0.2511, 0.6916]], "relaxed_in": "r²SCAN", "starting_structure": "a guess, made by putting other elements into another crystal's structure, and relaxing or resizing it with learned potentials"}, "values": {"sites": {"Na1": {"Vzz_1e21_V_per_m2": 0.4, "asymmetry": 0.61, "isotope": "23Na", "quadrupole_coupling_size_MHz": 1.01, "highest_NQR_line_MHz": 0.537}, "Na2": {"Vzz_1e21_V_per_m2": 1.93, "asymmetry": 0.12, "isotope": "23Na", "quadrupole_coupling_size_MHz": 4.85, "highest_NQR_line_MHz": 2.43}, "H": {"Vzz_1e21_V_per_m2": 1.89, "asymmetry": 0.22, "isotope": "2H", "quadrupole_coupling_size_MHz": 0.131, "highest_NQR_line_MHz": 0.105}, "As": {"Vzz_1e21_V_per_m2": 11.3, "asymmetry": 0.48, "Vzz_axis": "towards a neighbouring O", "isotope": "75As", "quadrupole_coupling_size_MHz": 85.2, "highest_NQR_line_MHz": 44.2}, "O1": {"Vzz_1e21_V_per_m2": 12.2, "asymmetry": 0.2, "isotope": "17O", "quadrupole_coupling_size_MHz": 7.53, "highest_NQR_line_MHz": 2.24}, "O2": {"Vzz_1e21_V_per_m2": -11.1, "asymmetry": 0.95, "isotope": "17O", "quadrupole_coupling_size_MHz": 6.86, "highest_NQR_line_MHz": 1.83}, "O3": {"Vzz_1e21_V_per_m2": 13.1, "asymmetry": 0.07, "isotope": "17O", "quadrupole_coupling_size_MHz": 8.13, "highest_NQR_line_MHz": 2.44}, "O4": {"Vzz_1e21_V_per_m2": 13.3, "asymmetry": 0.11, "isotope": "17O", "quadrupole_coupling_size_MHz": 8.25, "highest_NQR_line_MHz": 2.47}}}, "ground_state": {"method": "r²SCAN", "program": "dft", "energy_above_hull_meV_per_atom": 0, "magnetic_order": "none"}, "notes_on_the_results": {"notes": ["By Löwdin's projections, As's p orbital along the axis of Vzz holds 0.69 electrons, and the two across it 0.68 each on average. These counts move charge from anions to cations, so they compare only between sites with like neighbours, and to about 0.03 electron. In our tests an imbalance of under 0.2 electron followed the gradient poorly.", "Where the asymmetry is near 1, Vzz's sign and axis say little."]}, "run_times": {"this_property": ["r²SCAN single point with electric field gradients (16 atoms, 192 k-points): 6 s on 16 vCPUs (AMD EPYC).", "r²SCAN single point (16 atoms, 192 k-points): 13 s on 16 vCPUs (Intel Xeon).", "Together these used 5.1 vCPU-minutes."]}}